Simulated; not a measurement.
{"material": "amorphous Si₇₀Al₃₀ oxynitride with 35% N", "nominal_atomic_percent": {"Al": 11.65, "N": 21.4, "O": 39.75, "Si": 27.19}, "how_its_cells_were_made": "The learned potential PET-MAD-S 1.6 cooled 6 melts of about 103 atoms (starting temperature 3600 to 4200 K) at 80 to 93 K/ps, with its pressure corrected to DFT's, to 45% of their starting temperature, and then to 300 K in a few ps. VASP, in r²SCAN+rVV10 without spin, then relaxed each glass's atoms and volume at 0 K. Springs kept the hot anions from pairing. So fast a quench leaves more disorder than a real glass has, and the composition may really crystallise or unmix.", "cell": "Number 2 of 6. One cell's values scatter about the glass's.", "atoms_in_the_cell": {"Al": 12, "N": 22, "O": 41, "Si": 28}, "structure": {"method": "A learned potential's quench, last relaxed in r²SCAN+rVV10 by our DFT code.", "cubic_cell_side_angstrom": 10.652, "positions_angstrom": {"Al": [[0.03, 4.87, 8.99], [5.1, 6.13, 5.06], [0.2, 8.85, 1.14], [2.97, 3.91, 3.49], [10.12, 6.41, 0.47], [7.91, 5.58, 2.72], [6.42, 9.42, 9.39], [8.47, 8.84, 3.63], [10.14, 2.09, 7.46], [3.2, 5.03, 10.06], [10.17, 6.72, 3.58], [6.97, 0.7, 6.79]], "N": [[2.12, 8.01, 4.47], [3.85, 0.68, 1.36], [2.76, 6.78, 9.48], [1.34, 4.16, 2.71], [5.47, 1.69, 3.4], [6.84, 9.77, 2.95], [7.45, 10.37, 8.21], [6.45, 10.58, 0.26], [1.85, 4.52, 8.6], [2.15, 8.81, 1.03], [3.55, 10.06, 3.48], [0.55, 5.69, 4.78], [4.87, 7.76, 4.11], [6.12, 2.31, 7.01], [2.14, 9.56, 8.88], [5.06, 1.97, 9.54], [0.27, 10.56, 0.18], [8.68, 8.88, 1.41], [8.3, 6.96, 3.93], [8.92, 1.07, 6.49], [10.46, 2.59, 4.46], [2.66, 2.07, 3.87]], "O": [[1.83, 1.72, 9.16], [8.06, 3.36, 5.42], [4.4, 4.02, 2.58], [6.99, 4.14, 2.75], [1.06, 0.05, 5.01], [6.38, 6.87, 6.03], [10.3, 8.78, 3.78], [0.48, 0.73, 2.66], [3.62, 3.09, 7.52], [8.17, 8.96, 5.42], [9.1, 5.69, 9.3], [0.39, 8.49, 6.29], [2.6, 3.81, 0.46], [3.62, 9.1, 6.32], [6.53, 7.17, 2.01], [0.35, 7.78, 10.26], [2.67, 6.44, 6.61], [1.02, 2.59, 6.89], [10.39, 0.55, 8.37], [7.35, 3.71, 9.89], [7.06, 7.91, 10.04], [4.71, 8.72, 1.48], [0.43, 6.48, 7.96], [5.86, 2.59, 1.01], [4.82, 9.16, 8.77], [8.74, 0.92, 1.46], [0.32, 4.94, 0.14], [6.1, 0.02, 5.44], [9.57, 3.52, 8.37], [8.07, 1.14, 3.97], [0.1, 2.58, 0.81], [9.52, 4.9, 3.06], [4.91, 4.72, 10.0], [8.94, 6.77, 6.63], [9.56, 8.83, 8.2], [5.64, 4.48, 5.33], [3.32, 5.44, 4.49], [7.27, 4.7, 7.48], [8.44, 6.18, 1.03], [0.05, 7.15, 1.96], [3.92, 0.61, 7.51]], "Si": [[2.08, 6.15, 8.05], [3.84, 1.08, 3.13], [0.11, 4.24, 3.87], [0.83, 9.09, 4.86], [6.69, 3.72, 6.28], [8.19, 4.47, 8.76], [1.13, 3.81, 1.1], [1.07, 1.4, 4.03], [2.02, 8.21, 10.08], [7.63, 7.6, 0.82], [5.78, 3.4, 10.16], [5.2, 1.07, 0.36], [2.07, 6.38, 5.04], [4.72, 1.96, 7.87], [8.91, 2.03, 5.02], [6.55, 0.5, 4.0], [5.74, 3.19, 2.61], [5.64, 8.36, 2.74], [7.82, 7.37, 5.58], [9.04, 10.32, 7.78], [3.63, 9.7, 7.85], [10.37, 1.07, 1.25], [2.1, 2.91, 8.03], [7.69, 10.32, 1.37], [1.11, 0.23, 9.4], [3.64, 8.82, 4.69], [10.1, 7.65, 7.27], [3.41, 9.66, 1.73]]}}, "density": {"method": "The volume that VASP's r²SCAN+rVV10 gave after the learned potential's quench.", "known_error": "It was 4% from the measured density (root mean square) in 45 oxide glasses and dense films.", "g_per_cm3": 2.85}, "thermal_conductivity": {"method": "Calculated by the harmonic theory of Allen and Feldman, in r²SCAN+rVV10 without spin, by our plane-wave PAW DFT code. That relaxed the cell's atoms again at its volume, to 0.003 eV/Å, and found its force constants by perturbation theory, at 500 eV and Γ. They were interpolated to 4×4×4 wavevectors, with the long-ranged forces of the Born charges. A mode's diffusivity sums its couplings to the others by the heat flux, and we gave that sum's delta function a Gaussian's standard deviation of 1.6 meV, which is four spacings of the lower half of the modes. The modes have Bose–Einstein statistics, and the structure is frozen at every temperature. Anharmonicity, the long free paths of sound waves, any electrons' heat and a film's interfaces are left out.", "known_error": "It usually reads low, and it failed its check on films. For about 55 bulk oxide glasses at room temperature, it gave a median 0.8 of the measured value, and 0.65 to 1.1 for eight in ten. About a quarter of those were measured as diffusivities, which we multiplied by our own heat capacities. For 19 oxide and nitride films the median was 0.8 too, but that range was 0.5 to 1.6, and it predicted the changes between one laboratory's films no better than assuming none. In–Zn and In–Ga–Zn oxides read 0.45 to 0.75, and no oxide of Hf or Zr could be checked. Other temperatures are nearly unchecked, and the cold values can be much lower still, as Si₃N₄'s was at 100 K.", "at_300_k_w_per_m_k": 1.12, "along_x_y_and_z_at_300_k_w_per_m_k": [1.22, 1.12, 1.03], "by_temperature_w_per_m_k": {"100 K": 0.45, "150 K": 0.693, "200 K": 0.877, "250 K": 1.02, "300 K": 1.12, "400 K": 1.27, "500 K": 1.35, "600 K": 1.41}}, "dielectric_response": {"method": "Perturbation theory in r²SCAN+rVV10 by our DFT code, on a shifted 2×2×2 mesh, with the ions' part from the harmonic modes at Γ. One soft mode can dominate that part in a cell.", "known_error": "These weren't themselves checked against measurements. In 356 oxide cells both constants were a median 2% above those of a method in VASP, whose static constant erred by about 25% against measured oxides. That one was 1.6 to 1.8 times too high for five of nine films with much La or Zr, and only 0.4 to 0.6 of the four highest measured constants, those of Nb₂O₅, SrTa₂O₆, LaLuO₃ and a bismuth borate.", "electronic_dielectric_constant": 3.02, "static_dielectric_constant": 6.56, "mean_born_charges_e": {"Al": 2.77, "N": -2.18, "O": -1.82, "Si": 3.2}}, "run_times": ["r²SCAN+rVV10 relaxation, perturbation theory with a field and Allen–Feldman sums in our DFT code (103 atoms): 426 s on 16 vCPUs (AMD EPYC)."]}